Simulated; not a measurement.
{"formula": "Zr3IrS", "space_group": "Cmcm", "property": "plasma frequency and Fermi velocity", "method": {"name": "r²SCAN", "program": "The DFT code and BoltzTraP2 26.3.1", "known_error": "In our tests on 28 metals, its plasma frequencies missed the measured ones by 13% in the median and were mostly too high, most of all in the magnets Fe and FeSn, at 1.7 and 2.6 times the measured."}, "notes": ["BoltzTraP2 interpolated the bands from 484 irreducible k-points. The sums over the Fermi surface are at 300 K, without spin–orbit coupling. The plasma frequency is Drude's, unscreened. All electrons are taken to have one mean free path λ, which isn't calculated. Correlations that make electrons heavier are left out."], "values": {"plasma_frequency_eV": 3.23, "rms_fermi_velocity_1e5_m_per_s": 4.48, "resistivity_times_mean_free_path_1e-16_ohm_m2": 22.4, "lowest_plasma_frequency_eV": 2.35, "highest_plasma_frequency_eV": 4.12, "resistivity_times_mean_free_path_along_best_axis_1e-16_ohm_m2": 15.5, "resistivity_times_mean_free_path_along_worst_axis_1e-16_ohm_m2": 35.7}, "structure": {"cell": {"a": 3.52, "b": 11.934, "c": 9.412}, "sites": [["Zr", "4c", 0, 0.0744, 0.25], ["Zr", "8f", 0, 0.3502, 0.0728], ["Ir", "4c", 0, 0.7457, 0.25], ["S", "4a", 0, 0, 0]], "relaxed_in": "r²SCAN", "starting_structure": "a calculated one from the Open Quantum Materials Database"}, "ground_state": {"method": "r²SCAN", "program": "dft", "energy_above_hull_meV_per_atom": 10, "magnetic_order": "none"}, "notes_on_the_results": {"notes": ["The plasma frequency is 4.12 eV along a, 2.95 along b and 2.35 along c, with a root mean square of 3.23. On their own k-mesh, these sums have 0.39 states per eV and atom at the Fermi level.", "The resistivity times λ is 15.5 × 10⁻¹⁶ Ω m² along a, 24.1 along b and 35.7 along c, with a harmonic mean of 22.4."]}, "run_times": {"this_property": ["r²SCAN single point with band energies, 5 runs (10 atoms, 288 k-points): from 11 s (bands at 88 k-points) to 22 s (bands at 484 k-points) on 16 vCPUs (AMD EPYC), summing to 80 s.", "BoltzTraP2, band interpolation and Boltzmann transport, 3 runs (10 atoms, 7 bands): from 4 s (88 irreducible k-points) to 5 s (484 irreducible k-points) on 4 vCPUs (AMD EPYC), summing to 13 s.", "Together these used 22 vCPU-minutes."]}}